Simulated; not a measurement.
{"subject": "SiGe with Cd on 1.56% of the Si sites (3.7×10²⁰ cm⁻³)", "series": ["Dopants on 1.56% of the Si sites of SiGe (3.7×10²⁰ cm⁻³)", "Cd on Si in SiGe"], "host": {"name": "SiGe", "space_group": "F-43m", "conventional_vectors_ang": {"a": [5.547, 0.0, 0.0], "b": [0.0, 5.547, 0.0], "c": [0.0, 0.0, 5.547]}, "about": "Its lattice was relaxed beforehand in our DFT code, with r²SCAN. It's an ordered model of an alloy whose real crystals are usually disordered.", "conduction_edge_at": "0.83 of the way from Γ to X", "valence_edge_at": "Γ"}, "cell": {"about": "One neutral dopant in a periodic cell with the undoped lattice, so the dopants form an ordered array, all of them substitutional, with no pairs, clusters or compensating defects. It doesn't show whether so much can be dissolved, or how much of it would be active in a real sample. In particular, one neutral dopant can't form a negative DX centre by taking another's electron.", "formula": "Ge64Si63Cd", "nearest_dopants_apart_ang": 15.7, "vectors_ang": [[0.0, 11.094, 11.094], [11.094, 0.0, 11.094], [11.094, 11.094, 0.0]]}, "structure": {"method": "r²SCAN in VASP 6.6.1 (our patched build), on a k-mesh of 3×3×3, through Γ, with our own optimiser. PBEsol first relaxed 6 starts with no symmetry in a cell of 64 atoms: the dopant on its site, with its neighbours moved out or in, with a bond broken in either of two ways, and shaken. r²SCAN then relaxed the lowest few there, each with the symmetry that it nearly had, and the best once more with no symmetry and a bond stretched. The lowest, and up to three others that might be lower at this concentration, were then relaxed in this cell. A form with less symmetry is taken only if it's lower by about 0.03 eV. In r²SCAN, a dopant whose valence differs from the replaced atom's began with a moment, and unless one is given lost it, or was lower without it. A hybrid's own relaxation, which wasn't run, might trap a carrier that this leaves free.", "site": "Si site, beside 4 Ge", "point_group": "-43m", "keeps_the_site's_symmetry": true, "dopant's_move_ang": 0.0, "bonds_ang": ["Ge 2.540", "Ge 2.540", "Ge 2.540", "Ge 2.540"], "the_replaced_atom's_bonds_ang": ["Ge 2.402", "Ge 2.402", "Ge 2.402", "Ge 2.402"], "atoms_near_the_dopant_ang": ["Cd 0.000 0.000 0.000", "Ge 1.466 -1.466 1.466", "Ge 1.466 1.466 -1.466", "Ge -1.466 -1.466 -1.466", "Ge -1.466 1.466 1.466", "Si 2.787 2.787 -0.010", "Si -2.787 -2.787 -0.010", "Si 2.787 -0.010 2.787", "Si 0.010 -2.787 2.787", "Si -2.787 -0.010 -2.787", "Si 0.010 2.787 -2.787", "Si -0.010 2.787 2.787", "Si -2.787 0.010 2.787", "Si -2.787 2.787 0.010", "Si -0.010 -2.787 -2.787", "Si 2.787 0.010 -2.787", "Si 2.787 -2.787 0.010"]}, "lattice_strain": {"method": "r²SCAN in VASP 6.6.1 (our patched build): the doped cell's stress, less the undoped cell's and corrected for the plane waves' cutoff and the forces left on its atoms, over the host's stiffness. This is the strain that would free the cell, to first order, averaged over the dopant's orientations. It includes the free carriers' own effect. The bands below are at the undoped lattice, and the gap's further change is the undoped host's under this strain, in r²SCAN.", "known_error": "Against measured lattices, for 17 dopants in Si, Ge, diamond, GaAs, GaSb and two oxides, the median error in the strain over the dopants' density was 0.25 Å³, or 9%, with every sign right, which passed our check. In those oxides, Nb's in SrTiO₃ was 1% too large, and Sn's in In₂O₃ 37% too small. It has no layered host.", "mean_linear_strain_percent": 0.128, "linear_strain_over_the_dopants'_density_ang3": 3.49, "gap's_further_change_eV": 0.006}, "bands": {"method": "Each method is a self-consistent run in VASP 6.6.1 (our patched build) on the structure above, with a Gaussian smearing of 0.08 eV and no spin–orbit coupling. Our own script unfolds its orbitals by projecting them on the host's Bloch states. A doped cell's band edge is where most of the weight of the host's edge state has gone, so the dopant's own states may lie in the gap beyond it. Where the dopant splits degenerate states, an edge or valley is the mean of those that fold onto one k-point of the cell. Changes are from the same cell with no dopant, and an edge's own shift is against the mean potential at the cores of the host's atoms beyond the dopant's neighbours. A share on an atom is that of the weight within all the atoms' spheres. Carriers count as free where over half of their orbital (or 35%, if that gives a whole number of them) lies on the host's few states nearest the edge, or nearly all on its nearest dozen, and the edge itself holds some. Two filled orbitals that share one such state evenly count as one. The plane waves reach 330 eV, with the PAW files Cd_GW, Ge_GW and Si_GW. Levels are from the doped cell's valence edge, and their ranges are over the k-points that were run. The dopant's own are the states with over a quarter of their weight on it, within the energies that were looked at. For these levels, an edge that isn't well defined is taken as the undoped cell's, aligned by the potential at the cores, or, in a cell with no free carriers or partly filled band, as its lowest empty level, if that is higher.", "known_error": "Which of a dopant's carriers are bound, and its own levels, weren't checked against measurements, and one dopant in a cell can't be a mixture of charge states. Mo on 6.25% of In₂O₃'s In sites has no free electrons here in HSE06, though measured Mo-doped films have 2 to 5×10²⁰ cm⁻³. In our tests on F in ZnO and Al in Si, a cutoff of 620 eV with finer grids moved the meta-GGAs' change of gap, Fermi level and mass by at most 1%. For Al in 54 atoms of Si, a finer k-mesh moved HSE06's by 3%, 1% and under 1%. The array's shape matters. For 147 dopants in two shapes of cell, scaled to one concentration, r²SCAN's change of gap differed by a median of 0.012 eV (28% of it), and for one in ten by over 0.04 eV, or more than its own size.", "r²SCAN, a meta-GGA": {"k_mesh": "5×5×5, through Γ", "spin": "It was started with a moment, and lost it.", "outcome": "The dopant mixes so strongly with the host's valence band that its holes are neither clearly free nor clearly bound, so they are given no number, Fermi level or mass.", "undoped_gap_eV": 0.774, "conduction_edge": {"shift_eV": 0.036, "weight_kept_percent": 98, "on_the_dopant_percent": 0.4}, "valence_edge": {"note": "It isn't well defined, since the dopant spreads its weight over levels that lie well apart.", "split_between": [{"shift_eV": -0.271, "weight_percent": 40}, {"shift_eV": 0.279, "weight_percent": 58}]}, "next_valleys": [{"band": "conduction", "at": "L", "from_the_edge_when_undoped_eV": 0.421, "change_eV": -0.007}], "impurity_bands_in_the_gap": [{"mean_eV": 0.13, "range_eV": [0.04, 0.28], "filled_percent": 32, "on_the_dopant_percent": 11, "on_its_neighbours_percent": 27, "can_hold_electrons": 2}], "energies_looked_at_eV": [-1.5, 2.6], "notes": ["It may also have a state with a moment, as another method does. Their energies weren't compared."]}, "TASK, a meta-GGA made for band gaps": {"k_mesh": "5×5×5, through Γ", "spin": "It was started with a moment, and the array's moments are all parallel. An edge's level is the two spins' mean.", "outcome": "The dopant mixes so strongly with the host's valence band that its holes are neither clearly free nor clearly bound, so they are given no number, Fermi level or mass.", "moment_bohr_magnetons": {"in_the_dopant's_sphere": 0.04, "in_its_neighbours'": 0.12}, "undoped_gap_eV": 1.105, "conduction_edge": {"shift_eV": 0.037, "weight_kept_percent": 98, "on_the_dopant_percent": 0.3, "minority_spin_over_majority_eV": 0.003}, "valence_edge": {"note": "It isn't well defined, since the dopant spreads its weight over levels that lie well apart.", "split_in_the_minority_spin_between": [{"shift_eV": -0.293, "weight_percent": 42}, {"shift_eV": 0.323, "weight_percent": 57}]}, "next_valleys": [{"band": "conduction", "at": "L", "from_the_edge_when_undoped_eV": 0.541, "change_eV": -0.009}], "impurity_bands_in_the_gap": [{"spin": "majority", "mean_eV": 0.1, "range_eV": [0.01, 0.27], "filled_percent": 48, "on_the_dopant_percent": 11, "on_its_neighbours_percent": 27, "can_hold_electrons": 1}, {"spin": "minority", "mean_eV": 0.12, "range_eV": [-0.04, 0.32], "filled_percent": 38, "on_the_dopant_percent": 12, "on_its_neighbours_percent": 30, "can_hold_electrons": 2}], "energies_looked_at_eV": [-1.5, 2.9]}, "LAK, a meta-GGA made for gaps and bonding": {"k_mesh": "5×5×5, through Γ", "spin": "It was started with a moment, and the array's moments are all parallel. An edge's level is the two spins' mean.", "outcome": "The dopant mixes so strongly with the host's valence band that its holes are neither clearly free nor clearly bound, so they are given no number, Fermi level or mass.", "moment_bohr_magnetons": {"cell": 1.8, "in_the_dopant's_sphere": 0.16, "in_its_neighbours'": 0.44}, "undoped_gap_eV": 1.111, "conduction_edge": {"shift_eV": 0.033, "weight_kept_percent": 98, "on_the_dopant_percent": 0.4, "minority_spin_over_majority_eV": 0.007}, "valence_edge": {"note": "It isn't well defined, since the dopant spreads its weight over levels that lie well apart.", "split_in_the_minority_spin_between": [{"shift_eV": -0.195, "weight_percent": 59}, {"shift_eV": 0.456, "weight_percent": 39}]}, "next_valleys": [{"band": "conduction", "at": "L", "from_the_edge_when_undoped_eV": 0.451, "change_eV": -0.007}], "impurity_bands_in_the_gap": [{"spin": "minority", "mean_eV": 0.3, "range_eV": [0.17, 0.46], "filled_percent": 9, "on_the_dopant_percent": 14, "on_its_neighbours_percent": 33, "can_hold_electrons": 2}], "energies_looked_at_eV": [-0.9, 2.9]}, "no_result": {"HSE06": "It wasn't run in this cell."}}, "run_times": ["PBEsol relaxation of a doped cell in VASP, 6 runs (64 atoms): 192 to 616 s each on 8 vCPUs (AMD EPYC, Intel Xeon).", "r²SCAN relaxation of a doped cell in VASP (64 atoms): 587 s on 16 vCPUs (AMD EPYC).", "r²SCAN relaxation of a doped cell in VASP, 3 runs (64 to 128 atoms): 651 to 1,012 s each on 32 vCPUs (AMD EPYC, Intel Xeon).", "r²SCAN bands of the doped cell in VASP, 2 runs (128 atoms): 1,712 to 3,375 s each on 32 vCPUs (AMD EPYC, Intel Xeon).", "r²SCAN stress of the doped cell in VASP (128 atoms): 7,686 s on 32 vCPUs (AMD EPYC).", "r²SCAN stress of the undoped cell in VASP (128 atoms): 1,662 s on 32 vCPUs (AMD EPYC).", "r²SCAN bands of the undoped cell in VASP (128 atoms): 1,464 s on 32 vCPUs (AMD EPYC).", "r²SCAN bands of the undoped cell with carriers in a uniform background in VASP (128 atoms): 1,591 s on 32 vCPUs (AMD EPYC).", "TASK bands of the doped cell in VASP (128 atoms): 2,643 s on 32 vCPUs (AMD EPYC).", "TASK bands of the undoped cell in VASP (128 atoms): 1,194 s on 32 vCPUs (AMD EPYC).", "TASK bands of the undoped cell with carriers in a uniform background in VASP (128 atoms): 1,419 s on 32 vCPUs (AMD EPYC).", "LAK bands of the doped cell in VASP (128 atoms): 3,111 s on 32 vCPUs (AMD EPYC).", "LAK bands of the undoped cell in VASP (128 atoms): 1,503 s on 32 vCPUs (AMD EPYC)."]}